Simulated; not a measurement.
{"layers_of": "CHC", "formula": "C2H", "series": "Only the coverage changes.", "face": "tetragonal MoSi₂(110)", "about": "Part of a network of reactions for the thermal atomic layer deposition of MoSi2 on itself. The slab was cut from the crystal at rev-vdW-DF2's lattice (a = 3.215, c = 7.867 Å), and is 6.8 Å thick, with its lowest 50% of atoms held and Mo and Si outermost. In rev-vdW-DF2 its surface energy is 8% above that of the lowest face that was tried, (112), at chemical potentials midway between those of the film's equilibria with its two neighbouring solids. In rev-vdW-DF2's tests of this slab with Cl, CO and an adatom, a finer k-mesh than the energies' moved an energy of adsorption by up to 0.005 eV (0.2%), a wider cell (where the site was the same) by 0.007 eV (0.3%), and more held layers by 0.04 eV (2.1%), where the percentages are of those energies' mean size. The film is taken to be this form of the crystal, though it may grow in another, or be amorphous.", "method": "Plane-wave PAW DFT in our DFT code. rev-vdW-DF2 made the structures and vibrations, from starts that learned potentials proposed, and r²SCAN+rVV10, optB88-vdW and RPBE are single points on those structures. optB88-vdW is close kin to rev-vdW-DF2, so their agreement shows little. RPBE has no dispersion, so it binds large fragments too weakly, to the slab and to each other. A star marks what is adsorbed. Energies are electronic, with no zero-point energy unless they say so. PET-MAD ran with D3 dispersion. The slab is Mo28Si56, with its lowest 42 atoms held, in a cell of 1.25 nm² by 25 Å, with a dipole correction. Its k-mesh is 2×2 shifted for structures and 3×3 for energies, which are extrapolated from a Gaussian smearing of 0.2 eV. Each energy had a search for lower electronic states. rev-vdW-DF2's also tested for a magnet, and the other methods have spin only where it found one. Each layer is the lowest that was found with every copy whole and touching the slab, and with no atom of the slab over about 1.8 Å from its site. It has to repeat with the cell, so an order that doesn't fit is missed. Copies may not come within bonding distance, of about 1.25 single bonds, except by metal, Si or B atoms, or as bare P. Nothing here tests a layer against breaking up, or against a compound of the film.", "known_errors": ["Against 9 binding energies of H, O and small molecules on Ru, Rh and Ir, derived from measurements, the mean absolute error was 0.33 eV (29% of the mean size) in rev-vdW-DF2, 0.49 (43%) in r²SCAN+rVV10, 0.33 (29%) in optB88-vdW and 0.29 (25%) in RPBE. In rev-vdW-DF2, all of them were too strong. RPBE's error is mostly that of NH₃ and two alkanes, which it binds too weakly or not at all. In rev-vdW-DF2, 7 differences between them of over 0.2 eV (0.61 on average) were 25% off, and 100% had the right sign. So rev-vdW-DF2 missed our pass mark (0.2 eV and 25%, with differences under 50% off and 85% right in sign). Trends between faces are barely tested. No measured case had a halogen, a precursor or a large ligand, or was on Mo or a compound.", "Against the 7 densest layers seen in vacuum on Ru and Rh, the mean absolute error was 0.10 of a layer (17% of the mean size) in rev-vdW-DF2, 0.14 (23%) in r²SCAN+rVV10, 0.10 (17%) in optB88-vdW and 0.08 (14%) in RPBE. Ours end where one more molecule binds by under 30 kT, partly at assumed temperatures, and Cl's and Br's were 56% and 31% too dense in rev-vdW-DF2, though slow sticking may limit the measured ones. Against 2 measured falls of binding with coverage on Ru, the mean absolute error was 0.18 eV (41% of the mean size) in rev-vdW-DF2, 0.15 (34%) in r²SCAN+rVV10, 0.18 (40%) in optB88-vdW and 0.07 (16%) in RPBE. So rev-vdW-DF2 met our pass mark (20% in the layers, and 0.2 eV and 50% in the falls). No measured case was of a large ligand, or on Mo or a compound.", "For 42 random fragments and faces, a search twice as long from another seed differed by 0.010 eV a copy on average over 216 counts (4% of their mean change with coverage), and 0.24 at worst, where no atom of the slab had moved by over 0.8 Å. Where one had, it was 0.037 eV a copy on average over 69 counts (11% of their mean change with coverage), and 0.23 at worst.", "In 54 random cases with no spin in the narrower cells, VASP's r²SCAN+rVV10 gave the changes in a copy's mean energy with coverage within 0.011 eV of this program's on average (2.4% of their mean size), and 0.05 eV at worst."], "search": "At each count the learned potential PET-MAD began 80 to 128 relaxations, of ordered and random arrangements and of changes to the lowest. Another learned potential also ranked the lowest, with short anneals. DFT relaxed up to 5 of each count, and a lower one may exist.", "reaction": "2 CH4(g) → CHC* + 3.5 H2(g)", "how_to_read": "A further copy's energy is the mean for those added since the row before. Structures have z from the clean slab's highest atom. Distances between copies leave out H. Only the last listed copy vibrates, with everything else still, and it needn't be a typical one.", "clean_face_in_rev-vdW-DF2": {"sides_Å": [[12.02, 0.0], [-6.0, 10.42]], "repeats_of_its_smallest_cell": 7, "work_function_eV": 4.45, "highest_atoms_Å": "Si -1.30 7.20 -2.26; Si -4.73 10.17 -2.26; Si 2.13 4.22 -2.26; Si 2.99 8.68 -2.26; Si 5.56 1.24 -2.26; Si 6.42 5.71 -2.26; Si 9.86 2.73 -2.26; Si 0.45 9.17 -2.26; Si 3.02 1.73 -2.26; Si 3.88 6.20 -2.26; Si 10.75 0.25 -2.26; Si 7.31 3.22 -2.26; Si -3.84 7.69 -2.26; Si -0.41 4.71 -2.26; Mo -2.14 9.67 -2.31; Mo 0.43 2.23 -2.31; Mo 1.29 6.70 -2.31; Mo 8.16 0.74 -2.31; Mo 4.72 3.72 -2.31; Mo 5.58 8.19 -2.31; Mo -3.00 5.21 -2.31; Si -0.90 9.43 0.00; Si 1.68 1.99 0.00; Si 2.54 6.45 0.00; Si 9.40 0.50 0.00; Si 5.97 3.48 0.00; Si 6.83 7.94 0.00; Si -1.76 4.97 0.00; Si 0.04 6.94 0.00; Si -3.39 9.92 0.00; Si 3.48 3.96 0.00; Si 4.34 8.43 0.00; Si 6.91 0.99 0.00; Si 7.77 5.45 0.00; Si -0.82 2.48 0.00; Mo -2.57 7.44 -0.11; Mo 0.00 0.00 -0.11; Mo 0.86 4.46 -0.11; Mo 1.72 8.93 -0.11; Mo 4.29 1.49 -0.11; Mo 5.15 5.95 -0.11; Mo 8.59 2.98 -0.11"}, "layers": [{"copies": 1, "per_nm²": 0.8, "each_further_copy_eV": {"rev-vdW-DF2": 2.66, "r²SCAN+rVV10": 2.93, "optB88-vdW": 2.74, "RPBE": 3.32, "range": "0.66 eV, 23% of their mean size (0.27 eV without RPBE)", "signs": "agree"}, "in_rev-vdW-DF2": {"copies_by_their_bonds": {"C to 1 Mo and 2 Si (×2)": 1}, "bonds_to_the_slab_Å": {"C–Mo": "1.98 to 2.30", "C–Si": "2.11 to 2.12"}, "mean_bader_charge_e": -1.71, "work_function_eV": 4.44, "largest_move_of_a_slab_atom_Å": 0.14, "the_last_copy's_wavenumbers_cm-1": "210 326 389 434 515 732 941 1215 2954", "structure_Å": "C 5.42 7.37 1.30; C 5.70 8.74 1.47; H 5.80 9.22 2.46"}}, {"copies": 4, "per_nm²": 3.2, "each_further_copy_eV": {"rev-vdW-DF2": 3.01, "r²SCAN+rVV10": 3.32, "optB88-vdW": 3.08, "RPBE": 3.68, "range": "0.67 eV, 20% of their mean size (0.31 eV without RPBE)", "signs": "agree"}, "mean_of_all_copies_eV": {"rev-vdW-DF2": 2.92, "r²SCAN+rVV10": 3.22, "optB88-vdW": 2.99, "RPBE": 3.59}, "in_rev-vdW-DF2": {"copies_by_their_bonds": {"C to 1 Mo and 2 Si (×2)": 4}, "bonds_to_the_slab_Å": {"C–Mo": "1.97 to 2.40", "C–Si": "2.02 to 2.35"}, "to_the_nearest_other_copy_Å": "3.29 to 3.48", "mean_bader_charge_e": -1.58, "work_function_eV": 4.24, "largest_move_of_a_slab_atom_Å": 0.19, "the_last_copy's_wavenumbers_cm-1": "158 326 394 429 499 646 893 1312 3020", "structure_Å": "C 5.38 7.35 1.34; C 5.56 8.71 1.56; H 5.59 9.17 2.55; C -3.16 4.32 1.32; C -2.94 5.67 1.52; H -2.88 6.17 2.49; C 0.57 3.05 1.33; C 0.36 1.68 1.54; H 0.31 1.23 2.54; C -2.26 8.88 1.32; C -1.81 10.16 1.55; H -1.56 10.62 2.52"}}, {"copies": 7, "per_nm²": 5.6, "mean_of_all_copies_eV": {"rev-vdW-DF2": 3.19, "r²SCAN+rVV10": 3.57, "optB88-vdW": 3.14, "RPBE": 3.89}, "in_rev-vdW-DF2": {"copies_by_their_bonds": {"C to 1 Mo; C to 1 Mo and 1 Si": 4, "C to 1 Mo and 1 Si; C to 1 Mo and 2 Si": 2, "C to 1 Mo and 1 Si (×2)": 1}, "bonds_to_the_slab_Å": {"C–Mo": "2.08 to 2.36", "C–Si": "1.82 to 1.94"}, "to_the_nearest_other_copy_Å": "3.35 to 3.49", "mean_bader_charge_e": -1.6, "work_function_eV": 4.36, "largest_move_of_a_slab_atom_Å": 1.13, "the_last_copy_is_bonded": "C to 1 Mo and 1 Si; C to 1 Mo and 2 Si", "the_last_copy's_wavenumbers_cm-1": "324 419 514 543 598 784 1090 1246 3013", "structure_Å": "C -0.44 1.52 1.63; C -0.04 0.38 2.12; H 0.16 -0.06 3.09; C 0.46 5.85 1.39; C 1.78 5.59 1.77; H 2.05 5.00 2.65; C 1.33 10.42 1.64; C 1.74 9.28 2.12; H 1.95 8.85 3.10; C -3.70 4.61 1.47; C -3.26 3.50 2.00; H -2.94 3.12 2.97; C -3.16 8.93 1.39; C -1.76 8.70 1.55; H -1.29 8.17 2.38; C 4.03 3.12 1.50; C 4.49 2.00 1.99; H 4.82 1.59 2.95; C 4.60 7.40 1.43; C 5.96 7.12 1.76; H 6.23 6.51 2.63"}}, {"copies": 8, "per_nm²": 6.4, "mean_of_all_copies_eV": {"rev-vdW-DF2": 3.38, "r²SCAN+rVV10": 3.78, "optB88-vdW": 3.35, "RPBE": 4.08}, "in_rev-vdW-DF2": {"copies_by_their_bonds": {"C to 1 Mo; C to 1 Mo and 1 Si": 3, "C to 1 Mo and 1 Si; C to 1 Mo and 2 Si": 3, "C to 1 Mo and 1 Si (×2)": 1, "C to 1 Mo": 1}, "bonds_to_the_slab_Å": {"C–Mo": "2.00 to 2.40", "C–Si": "1.82 to 2.29"}, "to_the_nearest_other_copy_Å": "2.95 to 3.37", "mean_bader_charge_e": -1.31, "work_function_eV": 4.52, "largest_move_of_a_slab_atom_Å": 1.11, "the_last_copy_is_bonded": "C to 1 Mo", "the_last_copy's_wavenumbers_cm-1": "44 105 296 319 370 549 585 1917 3352", "structure_Å": "C 7.61 1.79 1.76; C 8.37 2.72 2.20; H 8.77 3.14 3.12; C -3.42 6.33 1.71; C -2.82 7.40 2.13; H -2.63 7.97 3.04; C 3.34 0.39 1.82; C 4.07 1.39 2.15; H 4.46 1.97 2.98; C 5.81 4.47 1.42; C 4.44 4.72 1.66; H 4.03 5.25 2.52; C 1.66 5.69 1.45; C 0.33 5.98 1.60; H -0.37 5.71 2.40; C 0.25 1.53 1.32; C 0.11 2.86 1.56; H -0.28 3.32 2.48; C 5.65 8.89 1.32; C 5.05 7.70 1.58; H 4.42 7.47 2.45; C 1.54 8.91 1.98; C 1.39 8.89 3.20; H 1.29 8.88 4.26"}}, {"copies": 9, "per_nm²": 7.2, "mean_of_all_copies_eV": {"rev-vdW-DF2": 3.63, "r²SCAN+rVV10": 4.02, "optB88-vdW": 3.6, "RPBE": 4.32}, "in_rev-vdW-DF2": {"copies_by_their_bonds": {"C to 1 Mo and 1 Si; C to 1 Mo and 2 Si": 4, "C to 1 Mo": 2, "C to 1 Mo; C to 1 Mo and 1 Si": 2, "C to 1 Mo and 1 Si (×2)": 1}, "bonds_to_the_slab_Å": {"C–Mo": "1.98 to 2.40", "C–Si": "1.83 to 2.43"}, "to_the_nearest_other_copy_Å": "2.76 to 3.16", "mean_bader_charge_e": -1.1, "work_function_eV": 4.38, "largest_move_of_a_slab_atom_Å": 0.44, "the_last_copy_is_bonded": "C to 1 Mo; C to 1 Mo and 1 Si", "the_last_copy's_wavenumbers_cm-1": "144 254 302 428 470 649 762 1711 3186", "structure_Å": "C 4.44 -0.29 1.51; C 3.25 0.30 1.62; H 2.67 0.69 2.46; C 8.41 1.28 1.36; C 8.48 -0.05 1.60; H 8.90 -0.52 2.50; C 0.81 4.48 1.99; C 0.78 4.48 3.22; H 0.76 4.49 4.29; C -2.50 7.38 1.97; C -2.44 7.38 3.20; H -2.41 7.36 4.27; C 8.19 4.45 1.37; C 9.51 4.22 1.66; H 10.00 3.71 2.50; C 4.17 3.26 1.58; C 5.23 2.52 1.79; H 5.95 2.25 2.55; C 1.81 7.21 1.49; C 0.80 7.97 1.77; H 0.02 8.15 2.51; C 0.71 1.35 1.60; C -0.05 0.43 2.08; H -0.44 0.04 3.01; C 6.16 7.06 1.79; C 5.39 6.11 2.14; H 4.98 5.55 2.98"}}, {"copies": 11, "per_nm²": 8.8, "mean_of_all_copies_eV": {"rev-vdW-DF2": 3.73, "r²SCAN+rVV10": 4.13, "optB88-vdW": 3.66, "RPBE": 4.41}, "in_rev-vdW-DF2": {"copies_by_their_bonds": {"C to 1 Mo": 2, "C to 1 Mo and 1 Si": 2, "C to 1 Si": 2, "C to 1 Mo and 1 Si; C to 1 Si": 1, "C to 1 Mo and 2 Si (×2)": 1, "C to 1 Mo; C to 2 Mo and 2 Si": 1, "C to 1 Mo and 1 Si; C to 2 Mo and 2 Si": 1, "C to 1 Mo and 1 Si; C to 1 Mo and 2 Si": 1}, "bonds_to_the_slab_Å": {"C–Mo": "1.94 to 2.45", "C–Si": "1.80 to 2.43"}, "to_the_nearest_other_copy_Å": "2.58 to 3.23", "mean_bader_charge_e": -1.08, "work_function_eV": 4.01, "largest_move_of_a_slab_atom_Å": 1.44, "the_last_copy_is_bonded": "C to 1 Si", "the_last_copy's_wavenumbers_cm-1": "83 114 294 312 432 610 622 2035 3366", "structure_Å": "C 5.62 6.65 1.66; C 6.29 7.37 2.54; H 6.35 7.35 3.63; C -3.26 4.49 1.22; C -2.91 5.77 1.50; H -2.77 6.17 2.52; C 3.79 9.72 0.88; C 4.76 9.99 1.78; H 4.80 10.01 2.87; C 6.40 2.28 0.87; C 7.49 1.65 1.43; H 7.72 1.17 2.38; C -3.12 8.99 1.43; C -1.76 8.67 1.62; H -1.32 8.18 2.49; C 4.39 1.15 2.03; C 4.57 0.96 3.23; H 4.68 0.80 4.28; C 1.00 1.02 1.67; C 1.54 1.55 2.66; H 2.02 2.08 3.45; C 10.67 2.57 2.55; C 10.32 2.61 3.72; H 10.01 2.65 4.74; C 1.62 8.77 2.12; C 1.61 8.88 3.34; H 1.59 8.96 4.41; C 0.42 5.43 1.75; C 0.17 6.02 2.81; H 0.04 6.51 3.75; C 3.35 4.22 2.56; C 3.35 4.43 3.76; H 3.36 4.63 4.81"}}, {"copies": 12, "per_nm²": 9.6, "mean_of_all_copies_eV": {"rev-vdW-DF2": 3.83, "r²SCAN+rVV10": 4.22, "optB88-vdW": 3.76, "RPBE": 4.55}, "in_rev-vdW-DF2": {"copies_by_their_bonds": {"C to 1 Mo and 1 Si": 3, "C to 1 Mo and 1 Si; C to 1 Mo and 2 Si": 2, "C to 1 Mo": 2, "C to 1 Mo; C to 2 Mo and 2 Si": 2, "C to 1 Mo; C to 1 Mo and 1 Si": 1, "C to 1 Mo and 1 Si; C to 1 Si": 1, "C to 1 Si": 1}, "bonds_to_the_slab_Å": {"C–Mo": "1.98 to 2.59", "C–Si": "1.79 to 2.34"}, "to_the_nearest_other_copy_Å": "2.55 to 2.99", "mean_bader_charge_e": -1.02, "work_function_eV": 3.7, "largest_move_of_a_slab_atom_Å": 1.48, "the_last_copy_is_bonded": "C to 1 Mo and 1 Si", "the_last_copy's_wavenumbers_cm-1": "154 217 320 346 403 480 625 1872 3380", "structure_Å": "C 4.09 10.16 1.46; C 4.89 9.10 1.64; H 5.37 8.66 2.52; C -1.38 7.01 1.72; C -0.80 6.85 2.80; H -0.24 6.74 3.70; C 7.66 1.62 1.60; C 8.37 2.45 2.23; H 8.77 2.92 3.12; C 5.06 6.07 1.98; C 5.05 6.19 3.20; H 5.11 6.21 4.27; C 3.81 3.15 1.43; C 5.18 2.89 1.57; H 5.60 2.42 2.46; C -4.30 9.00 0.74; C -3.48 8.46 1.65; H -3.32 8.53 2.72; C 0.61 0.84 1.69; C 1.26 1.48 2.61; H 1.49 1.43 3.67; C 7.91 5.46 2.65; C 8.28 5.44 3.81; H 8.55 5.43 4.85; C -1.48 3.66 0.98; C -0.45 3.99 1.77; H -0.31 4.03 2.85; C 1.70 8.94 1.99; C 1.83 9.02 3.22; H 1.97 9.14 4.27; C 4.52 0.19 1.70; C 4.78 -0.34 2.78; H 5.06 -0.83 3.69; C 1.72 5.49 1.66; C 2.14 5.87 2.76; H 2.53 6.22 3.69"}}], "denser_layers": "With 13 copies PET-MAD's relaxations left no such layer: two copies came within bonding distance (32 starts). DFT didn't try that count. So the last row is where the search ended, and a real layer may saturate before or after it.", "unevenness": "In rev-vdW-DF2 these counts lie above patches of a thinner and a denser layer: 9 (0.96 eV a cell). Either the copies gather into islands, or the denser layer rebuilds the face, or the cell or the search missed a lower arrangement.", "lower_structures": ["In rev-vdW-DF2, with 9 in the cell, a start in which two copies came within bonding distance ended 3.82 eV a cell lower, so that layer is at best metastable.", "In rev-vdW-DF2, with 12 in the cell, a start in which two copies came within bonding distance ended 2.51 eV a cell lower, so that layer is at best metastable."], "whether_the_methods_agree_on_further_copies": {"margin_eV": 0.05, "on_each_member's_sign": {"agree": 2, "disagree": 0}, "on_each_pair's_order": {"agree": 1, "disagree": 0}}, "doubts": ["Some of these results are doubtful; see the notes after them."], "notes_on_the_results": {"doubts": ["With 7, 8, 11, 12 in the cell, atoms of the slab move by up to 1.5 Å, which the listed structures don't show. So those energies include a lifting of atoms or a rebuilding of the face, which wasn't searched for itself. They can lie several eV a cell above the lowest, so no further copy's energy is listed between such a row and the next."]}, "run_times": ["a search for a fragment's layers with the learned potential PET-MAD (126 atoms): 4,096 s on 16 vCPUs (AMD EPYC).", "anneals by molecular dynamics, and relaxations with a learned potential, and not DFT, 7 runs (87 to 120 atoms): 108 to 135 s each on one shared H100.", "relaxations with a learned potential, and not DFT, 7 runs (87 to 120 atoms): 1 to 3 s each on one shared H100.", "rev-vdW-DF2 relaxation of a slab in our DFT code, 31 runs (84 to 120 atoms): 23 to 827 s each on 16 vCPUs (AMD EPYC, Intel Xeon).", "rev-vdW-DF2 single point on a slab in our DFT code, with a search for lower electronic states, 9 runs (84 to 120 atoms): 23 to 1,009 s each on 16 vCPUs (AMD EPYC, Intel Xeon).", "r²SCAN+rVV10 single point on a slab in our DFT code, with a search for lower electronic states, 8 runs (84 to 120 atoms): 89 to 500 s each on 16 vCPUs (AMD EPYC, Intel Xeon).", "optB88-vdW single point on a slab in our DFT code, with a search for lower electronic states, 8 runs (84 to 120 atoms): 34 to 97 s each on 16 vCPUs (AMD EPYC, Intel Xeon).", "RPBE single point on a slab in our DFT code, with a search for lower electronic states, 8 runs (84 to 120 atoms): 37 to 163 s each on 16 vCPUs (AMD EPYC, Intel Xeon).", "rev-vdW-DF2 force constants of an adsorbate by finite differences in our DFT code, 7 runs (87 to 120 atoms): 334 to 792 s each on 16 vCPUs (AMD EPYC, Intel Xeon)."]}